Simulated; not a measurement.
{"formula": "AlRuO4", "space_group": "P2_1/c", "property": "vacancy", "of": {"defect": "Ru vacancy", "ends_as": "Al on Ru's site, 4.5 Å from a vacancy of Al", "charge": 0}, "method": {"name": "r²SCAN supercell, relaxed in a fixed cell", "program": "dft", "known_error": "In 25 pure metals the vacancy's energy was 0.3 eV from the measured one on average and up to 1.1 eV off, and five vacancies other than O's in compounds with a gap were 0.2 to 1.1 eV too low; no alloy or metallic compound was checked, and of magnetic compounds only two oxides, whose O vacancies were 0.3 and 0.9 eV too high."}, "notes": ["It is in an antiferromagnetic supercell of 96 atoms that repeats every 10.5 Å.", "In the compound the chemical potential of Ru is at most its element's, and wherever it is lower, the vacancy costs less by as much.", "Only the neutral defect was calculated, though in a crystal with a gap a charged one may cost less.", "The remaining notes are on the crystal's structure and ground state.", "r²SCAN can choose the wrong magnetic order, or give one to a crystal that really has none."], "caution": "Some of these results are doubtful; see the notes after them.", "structure": {"cell": {"a": 5.343, "b": 4.494, "c": 5.358, "beta": 114.04}, "sites": [["Al", "2a", 0, 0, 0], ["Ru", "2d", 0.5, 0, 0.5], ["O", "4e", 0.1496, 0.1974, 0.3457], ["O", "4e", 0.3424, 0.692, 0.6477]], "relaxed_in": "r²SCAN", "starting_structure": "a calculated one from the Alexandria database"}, "values": {"formation_energy_with_its_atom_put_in_its_element_eV": 6.71, "the_same_with_no_atom_moved_eV": 10.29, "element_as": "hcp Ru (space group P6_3/mmc)", "change_of_net_moment_muB": 4.0}, "ground_state": {"method": "r²SCAN", "program": "dft", "energy_above_hull_meV_per_atom": 7, "magnetic_order": "antiferromagnetic"}, "notes_on_the_results": {"notes": ["Relaxing moves the nearest atoms: 6 O by 0.03 Å inwards. One Al atom moves into the empty site and leaves its own, so the defect is an antisite, 4.5 Å from a vacancy of Al. The distances that shorten by 0.4 Å or more, to under 3.6 Å, are 2 Al–O from 5.63 to 1.88 Å, 2 Al–O from 4.00 to 1.91 Å, 1 Al–O from 6.02 to 1.92 Å, 1 Al–O from 3.41 to 1.94 Å, 2 Al–Al from 5.35 to 2.84 Å, 2 Al–Ru from 7.25 to 3.43 Å and 9 more, which may include new bonds.", "The crystal's gap in r²SCAN is 0.53 eV, and the vacancy leaves 4.0 empty states in it, about 0.3 eV above the valence band. Further empty levels lie down to about 0.1 eV under the conduction band.", "Many real oxides, nitrides and halides trap a hole on one or two anions beside a cation's vacancy, and a functional without exact exchange tends to spread it. So such a vacancy's empty levels may lie much deeper in the gap, and nothing here shows that it is a shallow acceptor.", "A learned potential (PET-OMat) gave DFT its first guess, and found no other low minimum by pushing the atoms around this vacancy. Nine further starting structures for DFT had a new bond or two between the vacancy's anions, or one anion moved into the empty site. Those gave no clearly lower form. The potential also relaxed nearby atoms of other elements into the empty site. Only its lowest result was a further starting structure for DFT, with one Al moved in from 4.5 Å away, though the nearest Al lies at 2.9 Å. That led to the lowest form. No run began with a new bond between the anions around the site that the Al left, which might lower the form with the moved Al. A form with the site still empty could persist behind a barrier, which wasn't calculated. Such a search can miss a still lower form. Also relaxed: the same site from its first guess, 1.45 eV higher (its largest move is O's 0.21 Å); the same site from a starting structure with bonded anions, 1.92 eV higher (its largest move is O's 1.04 Å and its shortest new contact is O–O at 1.40 Å); the same site from a starting structure with bonded anions, 2.21 eV higher (its largest move is O's 2.02 Å and its shortest new contact is O–O at 1.31 Å); the same site from a starting structure with an anion in the empty site, 2.35 eV higher; the same site from a starting structure with bonded anions, 2.71 eV higher; the same site from a starting structure with an anion in the empty site, 2.93 eV higher; the same site from a starting structure with bonded anions, 3.46 eV higher; the same site from a starting structure with bonded anions, 3.49 eV higher; the same site from a starting structure with bonded anions, 4.07 eV higher. Part of that comparison is only on the relaxation's coarser k-points.", "The remaining notes are on the crystal's structure and ground state.", "The crystal lies 7 meV per atom above another structure of this formula, one from our own calculations in space group I4_1md.", "Without a U, the gap in r²SCAN of a compound with moments on an open d shell can be several times too narrow.", "The ground state leaves out spin–orbit coupling, which is strong on Ru, and can change or remove the moments, and with them the order and any gap."]}, "run_times": {"this_property": ["The learned potential PET-OMat, relaxations of a supercell with a vacancy (95 atoms, 1 defect position): 1.8 min on 16 vCPUs (AMD EPYC).", "r²SCAN relaxation in a fixed cell, 14 runs (95 atoms, 16 k-points, spin-polarised): from 2.0 min (7 steps) to 9.1 min (19 steps) on 16 vCPUs (AMD EPYC), summing to 70 min.", "r²SCAN single point, 11 runs (spin-polarised): from 18 s (24 atoms, 240 k-points) to 3.8 min (95 atoms, 60 k-points) on 16 vCPUs (AMD EPYC), summing to 17 min.", "r²SCAN relaxation in a fixed cell, 2 runs (16 k-points, spin-polarised): 2.6 min (96 atoms, 5 steps) and 15 min (95 atoms, 6 steps) on 16 vCPUs (Intel Xeon).", "r²SCAN single point, 3 runs (95 atoms, spin-polarised): from 2.7 min (16 k-points) to 12 min (60 k-points) on 16 vCPUs (Intel Xeon), summing to 19 min.", "Together these used 34 vCPU-hours.", "Its runs, timed or not, include those on the perfect crystal, but not any shared ones behind its element's energy.", "Besides those, the learned potential PET-OMat, relaxations with an atom of another element moved into the empty site: 18 min on 16 vCPUs (AMD EPYC), for 64 vacancies at once."]}}